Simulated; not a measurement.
{"series": "Knocking Hf, kicked with any ligands of its own, off hydroxylated monoclinic HfO₂(001), with 7.6 bridging OH per nm², along the normal, after a modification (2 in the cell, or 1.9 per nm²)", "what_changes": "the modifier, and with it the site", "about": "These values are gathered from the members' own records, and the series may have further members that aren't given here. A pair of members is compared in the methods that have both. The methods disagree on it if two put it in opposite orders, each by more than any stated margin, and it's otherwise too close to tell if one is within that margin. Signs are counted likewise. A percentage is null where the mean size is within the margin. Agreement between methods doesn't show that they're right.", "quantities": [{"quantity": "the least kick that takes it off, in eV", "methods_and_checks": ["Molecular dynamics in r²SCAN in VASP, on few k-points, with each threshold found to within 3%. Where surfaces are compared, each has one site, chosen for its few bonds to the host, and beside a foreign atom if any is. It needn't be the easiest site. A group's atoms all get the same velocity, and the threshold for a recoil of just one of them could be quite different. A sample was searched again in other functionals. Three thresholds in r²SCAN were checked against electron-beam damage. A threshold's largest part is the energy to free an atom, which was checked by 24 elements' cohesive energies, without zero-point or spin–orbit terms. In r²SCAN those are a mean of 0.36 eV (6%) off, and the differences between elements 0.51 eV (25%), of which 94% have the right sign. The three thresholds meet the marks that were set beforehand, and those differences miss theirs, of 20%. Neither check has a surface of this sort, so it's unchecked."], "members": [{"member": "OH replaced by Br: HfBr from atom 67, with 5 bonds to O", "note": "HfBrO(OH) leaves. Its own record lists doubts.", "r²SCAN": 18.4}, {"member": "OH replaced by Cl: HfCl from atom 67, with 5 bonds to O", "note": "HfClO(OH) leaves. Its own record lists doubts.", "r²SCAN": 19.9}]}, {"quantity": "the frozen removal energy, in eV", "methods_and_checks": ["In VASP, on few k-points. The energy to take the kicked atoms far away with every atom frozen, theirs and the slab's, as single points on the r²SCAN structure. The slab and the free atoms are each neutral, and each the lowest that a few starting spins led to. The other methods start from r²SCAN's electronic states, and only rVV10 has long-range dispersion. Nothing relaxes, so it's more than a desorption energy. It can't be measured."], "members": [{"member": "OH replaced by Br: HfBr from atom 67, with 5 bonds to O", "note": "Its own record lists doubts.", "r²SCAN": 19.89, "r²SCAN+rVV10": 20.36, "PBEsol": 19.82, "RPBE": 17.51, "HSE06": 19.78}, {"member": "OH replaced by Cl: HfCl from atom 67, with 5 bonds to O", "note": "Its own record lists doubts.", "r²SCAN": 20.56, "r²SCAN+rVV10": 21.01, "PBEsol": 20.48, "RPBE": 18.13, "HSE06": 20.47}], "agreement": {"margin": 0.1, "all methods": {"on_each_member's_sign": {"agree": 2, "disagree": 0}, "on_each_pair's_order": {"agree": 1, "disagree": 0}}, "r²SCAN+rVV10 against r²SCAN": {"on_each_member's_sign": {"agree": 2, "disagree": 0}, "on_each_pair's_order": {"agree": 1, "disagree": 0}, "mean_difference": 0.46, "mean_absolute_difference_as_percent_of_the_mean_size": 2.3, "mean_absolute_difference_in_changes_between_members_as_percent_of_their_mean_size": 3.0}, "PBEsol against r²SCAN": {"on_each_member's_sign": {"agree": 2, "disagree": 0}, "on_each_pair's_order": {"agree": 1, "disagree": 0}, "mean_difference": -0.075, "mean_absolute_difference_as_percent_of_the_mean_size": 0.4, "mean_absolute_difference_in_changes_between_members_as_percent_of_their_mean_size": 1.5}, "RPBE against r²SCAN": {"on_each_member's_sign": {"agree": 2, "disagree": 0}, "on_each_pair's_order": {"agree": 1, "disagree": 0}, "mean_difference": -2.4, "mean_absolute_difference_as_percent_of_the_mean_size": 11.9, "mean_absolute_difference_in_changes_between_members_as_percent_of_their_mean_size": 7.5}, "HSE06 against r²SCAN": {"on_each_member's_sign": {"agree": 2, "disagree": 0}, "on_each_pair's_order": {"agree": 1, "disagree": 0}, "mean_difference": -0.1, "mean_absolute_difference_as_percent_of_the_mean_size": 0.5, "mean_absolute_difference_in_changes_between_members_as_percent_of_their_mean_size": 3.0}}}]}